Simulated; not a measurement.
{"formula": "CsMo4O4(P3O10)(P2O7)2", "space_group": "P-1", "property": "band gap", "method": {"name": "HSE06, without phonons or spin–orbit coupling", "program": "dft", "known_error": "In our one test on a magnet of a 4d or 5d metal HSE06's gap was about 2 eV wider than the measured one, and in 44 magnetic insulators of 3d metals it missed by 0.7 eV on average."}, "notes": ["Whether the gap is direct is left open, since the calculated cell is nearly 2 copies of a smaller one, whose bands it folds together.", "Excitations within a partly filled d shell can absorb light far below this gap.", "An atomic sphere holds only a third to three quarters of a 4d or 5d ion's spin.", "The remaining notes are on the crystal's structure and ground state.", "The gap in r²SCAN+U may be too narrow, but a U on Mo or W can also open a gap in a crystal that is really a metal.", "r²SCAN+U can choose the wrong magnetic order, or give one to a crystal that really has none.", "A U can give moments to a compound with one d electron that really has none, as it does the metal SrVO₃, and VO₂, whose ions really pair."], "caution": "Some of these results are doubtful; see the notes after them.", "structure": {"cell": {"a": 9.525, "b": 10.787, "c": 12.585, "alpha": 94.43, "beta": 102.72, "gamma": 103.69}, "sites": [["Cs", "2i", 0.019, 0.217, 0.2665], ["Mo", "2i", 0.2546, 0.4837, 0.6193], ["Mo", "2i", 0.2703, 0.4825, 0.1021], ["Mo", "2i", 0.2716, 0.0201, 0.5922], ["Mo", "2i", 0.2734, 0.0086, 0.0949], ["P", "2i", 0.0421, 0.5868, 0.2532], ["P", "2i", 0.0575, 0.689, 0.0444], ["P", "2i", 0.0884, 0.699, 0.4746], ["P", "2i", 0.3735, 0.0557, 0.8588], ["P", "2i", 0.3874, 0.0695, 0.3614], ["P", "2i", 0.4237, 0.2849, 0.757], ["P", "2i", 0.4545, 0.2842, 0.2364], ["O", "2i", 0.0035, 0.6683, 0.1558], ["O", "2i", 0.0794, 0.3315, 0.5389], ["O", "2i", 0.0838, 0.3316, 0.0465], ["O", "2i", 0.0966, 0.4936, 0.7244], ["O", "2i", 0.1173, 0.0658, 0.5958], ["O", "2i", 0.1197, 0.6993, 0.3541], ["O", "2i", 0.1338, 0.0778, 0.0946], ["O", "2i", 0.145, 0.5925, 0.0255], ["O", "2i", 0.1497, 0.8248, 0.0552], ["O", "2i", 0.1504, 0.5147, 0.2308], ["O", "2i", 0.1612, 0.8311, 0.5362], ["O", "2i", 0.1529, 0.5964, 0.526], ["O", "2i", 0.2729, 0.0108, 0.934], ["O", "2i", 0.285, 0.0567, 0.4389], ["O", "2i", 0.3038, 0.9711, 0.7471], ["O", "2i", 0.3081, 0.9805, 0.2538], ["O", "2i", 0.3225, 0.3735, 0.7342], ["O", "2i", 0.3533, 0.3735, 0.212], ["O", "2i", 0.3515, 0.4548, 0.0027], ["O", "2i", 0.358, 0.1985, 0.8415], ["O", "2i", 0.3664, 0.4569, 0.5416], ["O", "2i", 0.3824, 0.6448, 0.721], ["O", "2i", 0.3993, 0.2151, 0.3337], ["O", "2i", 0.418, 0.1932, 0.6563], ["O", "2i", 0.416, 0.6453, 0.1878], ["O", "2i", 0.4345, 0.1808, 0.1413], ["O", "2i", 0.4599, 0.9441, 0.5908], ["O", "2i", 0.4645, 0.9356, 0.0976]], "relaxed_in": "r²SCAN+U (U = 2.7 eV on Mo)", "starting_structure": "a calculated one from the Materials Project"}, "values": {"band_gap_eV": 3.23, "gap_type": null, "least_direct_gap_eV": null, "sizes_of_the_largest_moments_within_atomic_spheres_μB": {"Mo": 0.42}}, "ground_state": {"method": "r²SCAN+U", "program": "dft", "energy_above_hull_meV_per_atom": 0, "band_gap_eV": 2.76, "magnetic_order": "antiferromagnetic", "kind_of_order_is_decided_in_this_method": false}, "notes_on_the_results": {"notes": ["HSE06 can hold up moments and open a false gap in a compound of a 4d or 5d metal that is really a metal, as many ruthenates and molybdates are.", "The remaining notes are on the crystal's structure and ground state.", "The magnetic order is undecided, since the lowest states are too close to rank with confidence.", "The gap depends on the order: in r²SCAN+U and on the same k-points, another state, with a net moment of 1.0 μB per formula unit, has a gap that is 0.06 eV narrower."]}, "run_times": {"this_property": ["HSE06 single point with band energies, 2 runs (80 atoms, 6 k-points, bands at 3 k-points, spin-polarised): 4.8 to 5.3 min each on 32 vCPUs (Intel Xeon).", "PBEsol+U single point, 2 runs (80 atoms, 4 k-points, spin-polarised): 27 to 28 s each on 16 vCPUs (Intel Xeon).", "PBEsol+U search for the lowest filling of the orbitals (80 atoms, 4 k-points, spin-polarised, light settings): 1.7 min on 16 vCPUs (Intel Xeon).", "Together these used 6.1 vCPU-hours."]}}